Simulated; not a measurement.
{"formula": "Ba2MgIn6", "space_group": "P-3m1", "property": "orbital make-up of the electronic states", "method": {"name": "r²SCAN, with Löwdin's projections of the states", "program": "our DFT code", "known_error": "In our tests on 61 crystals, our DFT code and VASP agreed within 0.05 eV on a centre and 1 point on a share nine times in ten, but another choice of orbitals often changes a share by 10 to 60% of itself, and typically moves a centre by 0.1 eV, or by 0.3 for an early metal's d and 0.7 for a metal's p."}, "notes": ["Our DFT code projects the states on free atoms' orbitals, made orthogonal by Löwdin's method, and our own script averages over energy, so counts and shares are approximate.", "A shell's centre is the mean energy of the middle 80% of its filled states, over all its element's atoms, and its marks are the means around their 10% and 90% points. Its count includes its share of the bonds, so a formally empty shell has one too.", "Energies are from the Fermi level, and states are counted down to −17 eV. A shell may have gaps between its marks, so its centre is a mean and needn't be a level. Weight in a distant band can pull a mark far out, and the centre too.", "Densities of states are of both spins, and are converged to about 5%, except beside narrow peaks and in dips. Those at the Fermi level are averaged over about 0.1 eV, so beside a steep edge they take in its tail.", "The rest of the states lies in shells that aren't named, such as most elements' outer s, or in no orbital, as between the atoms. Most metals' empty p shells aren't projected on, so their neighbours' counts and shares take in part of that weight.", "The empty d shell of Ba is projected on for the shares, and not for the counts.", "The d shell of Ba is wide enough to take in part of the neighbours' states, so its weight at the Fermi level can be too high.", "These states are calculated without spin–orbit coupling, which would split Ba 5p and In 5p."], "structure": {"cell": {"a": 6.747, "c": 6.799}, "sites": [["Ba", "2d", "1/3", "2/3", 0.1409], ["Mg", "1a", 0, 0, 0], ["In", "6i", 0.1754, 0.8246, 0.663]], "relaxed_in": "r²SCAN", "starting_structure": "a calculated one from the Alexandria database"}, "values": {"filled_shells": {"Ba 5p": {"electrons_per_atom": 5.9, "centre_eV": -13.79, "lower_mark_eV": -14.0, "upper_mark_eV": -13.5}, "In 5s": {"electrons_per_atom": 1.3, "centre_eV": -5.03, "lower_mark_eV": -7.8, "upper_mark_eV": -1.8}, "In 5p": {"electrons_per_atom": 2.3, "centre_eV": -2.3, "lower_mark_eV": -7.0, "upper_mark_eV": -0.4}}, "states_at_the_fermi_level_per_eV_per_atom": 0.44, "mean_states_per_eV_per_atom_in_ranges_from_the_fermi_level": {"−1.5 to 0 eV": 0.59, "−0.3 to 0 eV": 0.56, "0 to 0.3 eV": 0.41, "0 to 1.5 eV": 0.36}, "shares_at_the_fermi_level_percent": {"In 5p": 62, "Ba 5d": 26, "In 5s": 8, "the rest": 4}, "states_at_the_fermi_level_per_eV_per_atom_of_its_element": {"Ba 5d": 0.51, "In 5s": 0.052, "In 5p": 0.41}}, "ground_state": {"method": "r²SCAN", "program": "our DFT code", "energy_above_hull_meV_per_atom": 59, "magnetic_order": "none"}, "notes_on_the_results": {"notes": ["Within 1.5 eV of the Fermi level the density of states, per eV and atom and averaged over about 0.1 eV, is highest (0.68) at −0.35 eV. It stays above half of that from −1.93 to +0.38 eV, which reaches beyond those 1.5 eV. Within 1.5 eV of the Fermi level it is lowest (0.29) at +1.15 eV."]}, "run_times": {"this_property": ["Our DFT code, r²SCAN single point with density of states, 2 runs (9 atoms, 6×6×6 k-mesh, 1,210-point k-mesh for the density of states): 20 to 21 s each on 16 vCPUs (AMD EPYC).", "Of these, the runs added for the analysis of the shells (methods run: r²SCAN) used 5.3 vCPU-minutes.", "Of these, the runs added for the analysis of the Fermi level (methods run: r²SCAN) used 5.6 vCPU-minutes.", "A calculation may also rest on runs that weren't added for it."]}}